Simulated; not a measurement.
{"formula": "Rh2Zn11", "space_group": "I-43m", "property": "plasma frequency and Fermi velocity", "method": {"name": "r²SCAN", "program": "The DFT code and BoltzTraP2 26.3.1", "known_error": "In our tests on 28 metals, its plasma frequencies missed the measured ones by 13% in the median and were mostly too high, most of all in the magnets Fe and FeSn, at 1.7 and 2.6 times the measured."}, "notes": ["BoltzTraP2 interpolated the bands from 72 irreducible k-points. The sums over the Fermi surface are at 300 K, without spin–orbit coupling. The plasma frequency is Drude's, unscreened. All electrons are taken to have one mean free path λ, which isn't calculated. Correlations that make electrons heavier are left out."], "values": {"plasma_frequency_eV": 4.48, "rms_fermi_velocity_1e5_m_per_s": 6.2, "resistivity_times_mean_free_path_1e-16_ohm_m2": 15.9}, "structure": {"cell": {"a": 8.987}, "sites": [["Rh", "8c", 0.1725, 0.1725, 0.1725], ["Zn", "8c", 0.3934, 0.3934, 0.3934], ["Zn", "12e", 0.3557, 0, 0], ["Zn", "24g", 0.1906, 0.1906, 0.4583]], "relaxed_in": "r²SCAN", "starting_structure": "a calculated one from the Materials Project"}, "ground_state": {"method": "r²SCAN", "program": "dft", "energy_above_hull_meV_per_atom": 0, "magnetic_order": "none"}, "notes_on_the_results": {"notes": ["On their own k-mesh, these sums have 0.28 states per eV and atom at the Fermi level."]}, "run_times": {"this_property": ["r²SCAN single point with band energies, 5 runs (26 atoms, 5×5×5 k-mesh): from 16 s (bands at 16 k-points) to 2.1 min (bands at 320 k-points) on 16 vCPUs (AMD EPYC), summing to 5.9 min.", "BoltzTraP2, band interpolation and Boltzmann transport, 3 runs (26 atoms, 8 bands): from 8 s (35 irreducible k-points) to 9 s (16 irreducible k-points) on 4 vCPUs (Intel Xeon), summing to 25 s.", "Together these used 96 vCPU-minutes."]}}